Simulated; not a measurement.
{"formula": "CaIrO3", "space_group": "Cmcm", "property": "a first look at the mean thermal expansion and, from orthorhombic up, each axis's", "method": {"name": "quasi-harmonic phonons in a learned potential, starting from the crystal as relaxed in r²SCAN", "program": "the learned potential PET-OMat", "settings": {"potential": "PET-OMat"}, "run_in": "PET-OMat", "by_quantity": ["bulk modulus: PET-OMat, Reuss's bound at 300 K, on a structure that the potential relaxed and DFT didn't", "Grüneisen parameter: PET-OMat, quasi-harmonic to first order, on a structure that the potential relaxed and DFT didn't, at 300 K", "heat capacity: PET-OMat, quasi-harmonic to first order, at constant pressure, on a structure that the potential relaxed and DFT didn't, at 300 K", "linear thermal expansion: PET-OMat, quasi-harmonic to first order, on a structure that the potential relaxed and DFT didn't, at 300 K; a mean over directions"], "in_general": "The potential, not DFT, relaxes the crystal, whose phonons are calculated with it pulled and pushed. Grüneisen's relation gives the expansion, at the volume of 0 K. A potential's phonons can change erratically with strain. Which axis expands most is often wrong. The potential gives the forces and stresses. Our own scripts relax the crystal and take its compliance and force constants by finite differences, phonopy interpolates those, and the scripts sum over the modes.", "caveats": ["The ground state's runs didn't search the filling of the open d or f shell, so a state of lower energy, perhaps with a gap, may have been missed.", "This first-order formula was chosen here over the full quasi-harmonic one because it matched measured expansions better, and this crystal may have been among those compared."]}, "caution": "Some of these results are doubtful; see the notes after them.", "structure": {"cell": {"a": 3.17, "b": 9.778, "c": 7.288}, "sites": [["Ca", "4c", 0, 0.2483, 0.25], ["Ir", "4a", 0, 0, 0], ["O", "4c", 0, 0.9217, 0.25], ["O", "8f", 0, 0.3745, 0.5506]], "relaxed_in": "r²SCAN", "starting_structure": "a measured one from the Crystallography Open Database"}, "values": {"mean_linear_thermal_expansion_at_300_K_by_a_learned_potential_in_10⁻⁶/K": 9.4, "mean_linear_thermal_expansion_from_300_to_1000_K_by_a_learned_potential_in_10⁻⁶/K": null, "mean_Grüneisen_parameter_at_300_K_by_a_learned_potential": 1.55, "thermal_pressure_coefficient_at_300_K_by_a_learned_potential_in_MPa/K": 4.34, "Reuss_bulk_modulus_at_300_K_by_a_learned_potential_in_GPa": "151.0 (and 160.5 at 0 K without vibrations)", "heat_capacity_at_constant_pressure_at_300_K_by_a_learned_potential_in_J/(K·mol_of_atoms)": 20.0, "thermal_expansion_along_a_at_300_K_by_a_learned_potential_in_10⁻⁶/K": 4.2, "thermal_expansion_along_b_at_300_K_by_a_learned_potential_in_10⁻⁶/K": 17.7, "thermal_expansion_along_c_at_300_K_by_a_learned_potential_in_10⁻⁶/K": 6.3}, "notes_on_the_results": {"notes": ["Thermal expansion, quasi-harmonic to first order, in the learned potential PET-OMat, which learned PBE. The potential itself relaxed the crystal, to 11.63 Å³ per atom, and every value here is for that structure, which DFT didn't relax. The phonons are on a dense mesh, with the crystal pulled and pushed a little. The axes are those of its cell in Cmcm, with a = 3.22, b = 9.85 and c = 7.34 Å. The values along them are very unsure: the length of our pulls alone can part two equivalent directions by 10 × 10⁻⁶/K, as it did when hcp Zr was treated as orthorhombic. It leaves out electrons, spins, defects, melting and other changes of phase, and any anharmonicity beyond the modes' shift with strain. PET-OMat takes no spins as input, and learned mostly from parallel ones.", "At 300 K the mean linear coefficient is 9.4 × 10⁻⁶/K: 4.2 along a, 17.7 along b and 6.3 along c. The mean coefficient is 4.0 at 100 K, 7.6 at 200 K, 10.2 at 400 K, 10.7 at 500 K and 11.2 at 700 K. By 1000 K its length along an axis has changed by over 1.7%, beyond which this first-order theory isn't trusted. At face value, and if the crystal stays solid, it gives an average of 10.9 from 300 to 1000 K, which isn't counted as a result. The modes and the stiffness are kept as at 0 K, so a real crystal's coefficient usually rises further when hot.", "At 300 K the coefficient is the mean Grüneisen parameter, 1.55, times the heat capacity, 2.79 J/(K cm³), over three times the bulk modulus, 154.6 GPa by Reuss's bound, all at the volume that zero-point motion gives at 0 K. The first two multiply to the thermal pressure coefficient, by which the pressure rises at fixed volume: 4.34 MPa/K.", "The lowest third of the modes, at 149 cm⁻¹ on average and with 46% of their kinetic energy on Ir, have a Grüneisen parameter of 1.81, and add 4.4 × 10⁻⁶/K to the mean coefficient. For the middle third (330 cm⁻¹, 74% on O) those are 1.30 and 2.7, and for the highest (525 cm⁻¹, 96% on O) 1.48 and 2.3.", "If the cell were held, the thermal pressure would grow by 3.43 along a, 4.85 along b and 4.32 along c, in MPa/K. The compliances that turn that into strain, at the volume of 0 K, are S₁₁ = 2.91, S₂₂ = 6.20, S₃₃ = 3.82, S₁₂ = −1.09, S₁₃ = −0.13 and S₂₃ = −2.02 per TPa.", "Zero-point motion changes the static crystal's volume by +0.81%, and warming to 300 K by a further +0.48%. That takes the bulk modulus from the static crystal's 160.5 GPa to 151.0. The heat capacity at 300 K is 19.7 J/(K·mol of atoms) at constant volume, and 20.0 at constant pressure."], "on_the_method": {"caveats": ["The phonons are on a dense mesh, with the crystal pulled and pushed a little. The axes are those of its cell in Cmcm, with a = 3.22, b = 9.85 and c = 7.34 Å. The values along them are very unsure: the length of our pulls alone can part two equivalent directions by 10 × 10⁻⁶/K, as it did when hcp Zr was treated as orthorhombic. It leaves out electrons, spins, defects, melting and other changes of phase, and any anharmonicity beyond the modes' shift with strain."]}}, "run_times": {"this_calculation": ["The learned potential PET-OMat, relaxation (10 atoms): 10 s on 4 vCPUs (Intel Xeon).", "The learned potential PET-OMat, relaxation, and quasi-harmonic phonons in supercells (10-atom unit cell): 2.4 min on 4 vCPUs (Intel Xeon).", "Together these used 10 vCPU-minutes."]}}